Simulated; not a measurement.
{"material": "amorphous SiO₂/largely crystalline HfO₂ with an oxide layer of 75% Ta and 25% Sr", "family": "dipole layers between amorphous silica and largely crystalline hafnia", "design": {"dopant": "Ta", "codopant": "Sr", "share": 25}, "added_cations_1e14_per_cm2": {"Sr": 1.81, "Ta": 5.44}, "method": "Learned potentials made this structure. NEP89 quenched the two films, and PET-MAD relaxed them, and then, with every mass set to 25 u, melted the middle of the stack at 5000 K, held it at 3200 K for 4.5 ps, cooled it to 1400 K in 9 ps and then to 100 K, and relaxed it. r²SCAN at 500 eV (PAW, Γ point, dipole correction) then relaxed it for up to 12 steps, towards 0.12 eV/Å. Atoms tagged 0 stayed where the potentials put them, and those tagged 2 moved as one body. The undoped stacks' and crystalline oxides' values were calculated beforehand in the DFT code, with the same PAW files. A threshold shift is the vacuum step of a blank, which is the same stack with a layer of HfO₂, less this stack's.", "check_against_measurements": "This method missed its check: for six elements, differences between mean shifts were 0.32 V off, where 0.25 was allowed and predicting no change gives 0.44. That supports a large change's direction, and not its size. The other quantities are unchecked. Measured with Sr alone, in other stacks: the most negative of five caps of unknown dose (Kirsch et al., Applied Physics Letters, 2008), whose shifts were 0.25 to 0.6 V in size (Sivasubramani et al., VLSI Symposium 2007).", "limits": "There is no silicon channel, gate metal or fixed charge, and the layer was put at the interface by hand. The potentials have no explicit long-range electrostatics. PET-MAD's energies favour large dipoles more than r²SCAN's do, so it probably exaggerates differences between layers. The slab's free faces can set its gap. The melt's height is fixed by an assumed volume for each oxide, which the added thickness mostly repeats.", "note": "This is one small glass. Its step scatters from glass to glass by 0.6 to 1.2 V, depending on the layer, so only the mean of many is a prediction. A state's shares are as the DFT code divides it among the atoms, and another division would give other shares.", "zero_of_the_shifts": "The blank only adds HfO₂ to HfO₂, which should shift nothing, yet its vacuum step lies 0.26 ± 0.05 V from that of the stack with no layer, for an unknown cause. So the zero of these shifts is unsure by about that much, and those from the blank were mostly more negative than the measured ones.", "threshold_shift_of_all_cells_V": {"mean": -0.465, "standard_error": 0.065, "cells": 127, "mean_from_the_stack_with_no_layer": -0.205}, "r2SCAN": {"vacuum_step_hafnia_less_silica_eV": -0.25, "slab_gap_eV": 3.837, "highest_filled_state_shares": {"O": 0.95, "Si": 0.01, "Hf": 0.04, "Ta": 0.01, "Sr": 0.0}, "lowest_empty_state_shares": {"O": 0.36, "Si": 0.01, "Hf": 0.02, "Ta": 0.6, "Sr": 0.0}, "threshold_shift_V": -1.591, "largest_force_left_eV_per_angstrom": 0.917, "dopants": {"Sr": {"effective_coordination_number": 4.28, "oxygen_bond_angstrom": 2.48, "share_of_its_oxygens_on_Si": 0.38, "share_of_its_oxygens_on_Hf": 0.38}, "Ta": {"effective_coordination_number": 4.7, "oxygen_bond_angstrom": 1.92, "share_of_its_oxygens_on_Si": 0.42, "share_of_its_oxygens_on_Hf": 0.33}}, "Si_O_Si_bridges": 41, "oxygens_on_one_Si": 14, "O_O_bonds": 0}, "structure_from_the_learned_potentials": {"cell_angstrom": [10.5, 10.5, 30.0], "elements": "O Si O Si O O Si Si O Si O Si O O O O Si O O O O Si Si O O O Si O O O O O Si O O O O Si O O O O Si O O Si Si Si O O O Si O O Si O O O O O O Si Si O O O O O Si Si Si Si O Hf O O Hf O O O Hf Hf O O O Hf O Hf O Hf O O Hf O O O O Hf O O O O O Hf Hf O O Hf Hf O O Hf Hf O Hf O O Hf O O O O O O O O Hf O Hf O Hf O O O O O O Hf O O O Hf Hf Hf O O Ta Ta O Ta Ta O O O O O O O Sr O Ta O O Ta O Sr O O O", "tags": "0011100001111100010101111001100101010111011010111111001101100000000000111122222221121211112122221211111121212222222221211112222111221212111121111111111111111111111111111", "positions_angstrom": [[10.264, 2.8, 5.645], [2.263, 7.018, 7.19], [4.191, 4.585, 16.681], [10.146, 1.387, 16.92], [3.903, 8.012, 10.794], [3.798, 2.827, 8.434], [10.419, 5.594, 7.685], [8.931, 3.667, 6.154], [3.517, 6.931, 6.186], [4.477, 9.151, 11.784], [4.609, 1.266, 10.207], [3.628, 2.492, 10.015], [7.66, 4.0, 11.513], [5.825, 9.726, 11.077], [2.628, 7.058, 8.77], [5.298, 7.05, 8.01], [6.586, 6.3, 8.602], [8.788, 1.152, 15.941], [7.691, 7.498, 8.667], [8.872, 6.414, 10.794], [1.378, 5.684, 7.006], [2.013, 0.754, 11.861], [6.146, 8.805, 16.468], [9.314, 2.5, 10.211], [0.661, 0.036, 11.273], [4.754, 1.205, 6.493], [3.985, 2.627, 6.83], [7.114, 1.417, 10.388], [2.253, 2.644, 18.638], [5.816, 10.239, 8.464], [1.142, 0.468, 6.275], [3.279, 10.23, 11.972], [9.658, 3.0, 8.715], [5.491, 5.518, 18.5], [2.437, 2.69, 6.282], [0.861, 1.172, 15.876], [10.167, 6.987, 8.461], [7.503, 5.61, 11.328], [4.048, 3.82, 10.803], [6.026, 5.052, 14.673], [7.506, 3.908, 5.368], [1.258, 8.134, 10.714], [5.922, 0.405, 9.971], [3.308, 9.922, 7.585], [5.933, 1.749, 14.407], [5.055, 7.336, 6.423], [0.496, 9.44, 10.112], [9.044, 7.449, 9.532], [6.427, 5.778, 10.117], [0.99, 9.294, 14.536], [9.443, 8.93, 10.077], [3.433, 4.893, 11.836], [1.452, 8.335, 6.681], [1.031, 9.946, 8.682], [2.567, 7.259, 10.341], [2.283, 1.952, 10.78], [5.306, 8.948, 6.199], [2.371, 5.846, 11.07], [7.185, 6.466, 12.675], [5.923, 6.235, 5.557], [10.247, 4.506, 8.867], [1.723, 9.815, 7.26], [6.281, 4.722, 6.129], [6.855, 5.044, 7.618], [4.933, 3.802, 6.201], [8.547, 2.899, 7.537], [9.44, 5.187, 6.464], [0.447, 2.175, 8.13], [0.943, 2.064, 6.56], [4.836, 10.209, 7.158], [1.621, 0.251, 14.765], [8.066, 2.418, 11.277], [3.75, 6.399, 14.681], [0.81, 9.158, 19.256], [0.627, 6.38, 24.569], [0.622, 8.822, 24.631], [9.376, 2.434, 24.208], [2.372, 6.429, 22.61], [4.122, 6.379, 24.567], [2.373, 1.181, 22.626], [2.372, 7.675, 24.199], [4.087, 3.662, 18.662], [0.719, 5.033, 20.91], [9.373, 9.154, 22.817], [6.184, 7.436, 15.549], [5.875, 2.434, 24.208], [5.676, 8.147, 20.094], [5.841, 1.417, 20.448], [0.154, 8.365, 17.559], [2.26, 6.35, 20.454], [5.87, 6.433, 22.61], [2.477, 10.424, 18.914], [0.626, 5.016, 23.092], [2.373, 3.899, 22.811], [7.624, 8.822, 24.632], [0.624, 3.578, 24.627], [0.807, 10.434, 20.973], [9.373, 7.677, 24.201], [8.047, 1.588, 19.198], [4.137, 5.476, 20.936], [6.122, 3.212, 19.463], [2.449, 5.059, 18.933], [6.138, 10.289, 15.786], [9.412, 6.075, 20.434], [4.124, 10.268, 23.108], [4.155, 0.007, 20.939], [9.376, 6.429, 22.614], [0.668, 3.909, 18.945], [7.625, 10.27, 23.111], [5.875, 3.904, 22.813], [7.625, 1.136, 24.585], [2.374, 2.431, 24.209], [0.624, 10.268, 23.109], [9.377, 3.9, 22.809], [7.627, 5.016, 23.09], [0.627, 1.134, 24.585], [4.122, 8.82, 24.629], [9.493, 0.934, 20.414], [4.125, 1.134, 24.584], [7.484, 0.064, 21.052], [10.29, 5.887, 18.336], [4.027, 2.496, 20.446], [0.476, 2.385, 20.381], [5.875, 9.158, 22.821], [7.627, 3.578, 24.623], [5.874, 1.185, 22.626], [5.873, 7.676, 24.199], [0.488, 7.52, 20.46], [7.402, 9.163, 19.427], [5.882, 0.029, 18.974], [4.123, 5.015, 23.092], [2.373, 9.154, 22.818], [7.559, 5.329, 21.072], [9.374, 1.18, 22.628], [8.082, 7.217, 19.427], [7.622, 6.381, 24.563], [2.711, 7.925, 19.28], [2.319, 1.392, 20.339], [9.158, 4.177, 19.652], [4.76, 8.693, 17.324], [4.123, 3.577, 24.625], [7.902, 3.351, 18.383], [4.18, 9.343, 19.169], [5.932, 6.187, 20.344], [1.546, 5.141, 15.783], [8.256, 1.803, 12.786], [4.544, 1.324, 15.72], [3.05, 4.598, 15.026], [10.395, 0.556, 18.29], [9.196, 7.077, 17.294], [6.119, 5.153, 16.543], [9.555, 6.99, 15.544], [4.7, 5.778, 12.297], [4.961, 8.482, 13.173], [3.167, 0.022, 15.369], [7.844, 5.598, 17.276], [2.703, 4.315, 13.132], [9.921, 2.94, 17.475], [9.614, 8.103, 13.392], [6.691, 3.42, 16.734], [7.643, 0.878, 14.425], [7.556, 8.652, 17.368], [9.311, 9.488, 19.794], [5.492, 6.705, 13.738], [4.536, 1.939, 17.452], [2.086, 7.679, 16.089], [3.45, 2.671, 15.088], [1.671, 1.152, 13.384], [7.948, 9.727, 13.822]]}, "structure_after_r2SCAN": {"cell_angstrom": [10.5, 10.5, 30.0], "elements": "O Si O Si O O Si Si O Si O Si O O O O Si O O O O Si Si O O O Si O O O O O Si O O O O Si O O O O Si O O Si Si Si O O O Si O O Si O O O O O O Si Si O O O O O Si Si Si Si O Hf O O Hf O O O Hf Hf O O O Hf O Hf O Hf O O Hf O O O O Hf O O O O O Hf Hf O O Hf Hf O O Hf Hf O Hf O O Hf O O O O O O O O Hf O Hf O Hf O O O O O O Hf O O O Hf Hf Hf O O Ta Ta O Ta Ta O O O O O O O Sr O Ta O O Ta O Sr O O O", "tags": "0011100001111100010101111001100101010111011010111111001101100000000000111122222221121211112122221211111121212222222221211112222111221212111121111111111111111111111111111", "positions_angstrom": [[10.264, 2.8, 5.645], [2.263, 7.018, 7.19], [4.591, 4.512, 16.527], [10.47, 1.386, 16.662], [3.918, 7.903, 10.778], [3.798, 2.827, 8.434], [10.419, 5.594, 7.685], [8.931, 3.667, 6.154], [3.517, 6.931, 6.186], [4.483, 9.072, 11.739], [4.745, 1.376, 10.269], [3.632, 2.467, 9.994], [7.671, 3.913, 11.44], [5.818, 9.673, 11.044], [2.628, 7.058, 8.77], [5.298, 7.05, 8.01], [6.586, 6.3, 8.602], [9.154, 0.978, 15.728], [7.691, 7.498, 8.667], [8.877, 6.33, 10.734], [1.378, 5.684, 7.006], [2.05, 0.702, 11.726], [6.529, 8.722, 16.202], [9.385, 2.466, 10.189], [0.63, -0.01, 11.299], [4.754, 1.205, 6.493], [3.985, 2.627, 6.83], [7.232, 1.299, 10.355], [2.772, 2.726, 18.335], [5.816, 10.239, 8.464], [1.142, 0.468, 6.275], [3.276, 10.145, 11.809], [9.658, 3.0, 8.715], [5.965, 5.642, 18.16], [2.437, 2.69, 6.282], [1.237, 1.262, 15.682], [10.167, 6.987, 8.461], [7.513, 5.519, 11.259], [3.832, 3.777, 10.878], [6.03, 4.959, 14.455], [7.506, 3.908, 5.368], [1.266, 8.136, 10.713], [5.954, 0.383, 9.982], [3.308, 9.922, 7.585], [6.302, 1.726, 14.218], [5.055, 7.336, 6.423], [0.485, 9.43, 10.098], [9.04, 7.418, 9.53], [6.414, 5.711, 10.079], [1.363, 9.392, 14.309], [9.445, 8.893, 10.081], [3.254, 4.865, 11.906], [1.452, 8.335, 6.681], [1.031, 9.946, 8.682], [2.548, 7.215, 10.341], [2.261, 1.786, 10.54], [5.306, 8.948, 6.199], [2.231, 5.828, 11.082], [7.118, 6.39, 12.552], [5.923, 6.235, 5.557], [10.247, 4.506, 8.867], [1.723, 9.815, 7.26], [6.281, 4.722, 6.129], [6.855, 5.044, 7.618], [4.933, 3.802, 6.201], [8.547, 2.899, 7.537], [9.44, 5.187, 6.464], [0.447, 2.175, 8.13], [0.943, 2.064, 6.56], [4.836, 10.209, 7.158], [1.965, 0.351, 14.568], [8.144, 2.345, 11.233], [3.783, 6.308, 14.742], [1.232, 9.196, 18.943], [1.122, 6.394, 24.222], [1.117, 8.836, 24.283], [9.872, 2.448, 23.861], [2.868, 6.443, 22.263], [4.617, 6.393, 24.22], [2.869, 1.196, 22.279], [2.868, 7.689, 23.852], [4.54, 3.791, 18.527], [1.218, 5.086, 20.549], [9.868, 9.168, 22.47], [6.454, 7.317, 15.339], [6.371, 2.448, 23.861], [6.076, 8.165, 19.802], [6.356, 1.473, 20.111], [0.557, 8.509, 17.192], [2.736, 6.408, 20.13], [6.365, 6.447, 22.262], [2.913, 10.483, 18.579], [1.121, 5.031, 22.745], [2.869, 3.914, 22.464], [8.12, 8.836, 24.285], [1.119, 3.593, 24.28], [1.268, 10.484, 20.632], [9.869, 7.692, 23.854], [8.414, 1.767, 19.072], [4.638, 5.434, 20.549], [6.552, 3.363, 19.19], [2.935, 5.176, 18.604], [6.501, 10.168, 15.447], [9.907, 6.109, 20.113], [4.619, 10.282, 22.761], [4.633, 0.019, 20.628], [9.872, 6.444, 22.266], [1.168, 4.022, 18.371], [8.12, 10.284, 22.764], [6.37, 3.918, 22.466], [8.12, 1.151, 24.238], [2.87, 2.446, 23.861], [1.119, 10.283, 22.762], [9.873, 3.914, 22.462], [8.122, 5.03, 22.743], [1.122, 1.149, 24.238], [4.617, 8.834, 24.282], [9.953, 0.991, 20.082], [4.62, 1.148, 24.237], [7.933, 0.047, 20.718], [10.772, 6.039, 17.975], [4.506, 2.484, 20.171], [0.908, 2.44, 19.935], [6.37, 9.172, 22.474], [8.123, 3.593, 24.276], [6.37, 1.2, 22.279], [6.368, 7.69, 23.852], [0.952, 7.567, 20.134], [7.834, 9.162, 19.133], [6.356, 0.051, 18.646], [4.619, 5.03, 22.744], [2.868, 9.169, 22.47], [8.069, 5.263, 20.728], [9.87, 1.195, 22.28], [8.436, 7.221, 19.229], [8.117, 6.396, 24.216], [3.138, 7.993, 18.933], [2.738, 1.463, 20.001], [9.714, 4.302, 19.208], [5.143, 8.722, 17.043], [4.618, 3.591, 24.277], [8.333, 3.481, 18.101], [4.625, 9.403, 18.93], [6.467, 6.22, 20.045], [1.812, 4.449, 16.312], [8.508, 1.733, 12.676], [4.943, 1.323, 15.512], [3.188, 4.45, 15.143], [10.764, 0.607, 18.038], [9.69, 7.136, 16.889], [6.508, 5.199, 16.286], [10.143, 6.91, 15.182], [4.558, 5.75, 12.251], [4.9, 8.436, 13.162], [3.497, 0.042, 15.159], [8.291, 5.711, 16.915], [2.55, 4.392, 13.261], [10.19, 2.933, 17.123], [10.141, 8.18, 13.152], [7.192, 3.505, 16.412], [7.961, 0.713, 14.269], [7.961, 8.6, 17.042], [9.743, 9.501, 19.475], [5.484, 6.609, 13.623], [5.064, 1.95, 17.203], [2.79, 8.151, 15.948], [3.829, 2.654, 14.846], [1.912, 1.279, 13.215], [8.33, 9.615, 13.559]]}, "run_times": ["melt and quench of 2 cells with the learned potential PET-MAD, 64 runs (169 atoms): 2,132 to 3,980 s each on 4 vCPUs (AMD EPYC, Intel Xeon).", "r²SCAN relaxation, 128 runs (169 atoms): 130 to 752 s each on 16 vCPUs (AMD EPYC, Intel Xeon).", "HSE06 single point, 4 runs (169 atoms): 419 to 652 s each on 16 vCPUs (AMD EPYC)."]}